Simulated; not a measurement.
{"formula": "Sr4MnSn3O12", "space_group": "Im-3m", "property": "lattice thermal conductivity", "of": {"temperature_K": 300}, "method": {"name": "harmonic phonons by finite displacements in r²SCAN+U", "program": "Our DFT code for the forces and phonopy 4.13 for the interpolation, with our own scripts for the force constants and sums", "known_error": "In our tests of r²SCAN, 11 of 136 crystals with a measured structure had an imaginary mode, and in 7 crystals whose lowest mode was at 20i to 73i cm⁻¹, VASP's lay within 9 cm⁻¹ of it."}, "notes": ["Its magnetic state has less symmetry than its space group, as has any distortion that comes with it, which can split modes, and where it makes two kinds of one named point, the softer is listed.", "The values leave out spin–orbit coupling.", "The remaining notes are on the crystal's structure and ground state.", "In our tests on oxides, the gap in r²SCAN with a U missed measured ones by 0.5 eV on average, and was about as often too wide as too narrow.", "r²SCAN+U can choose the wrong magnetic order, or give one to a crystal that really has none."], "caution": "Some of these results are doubtful; see the notes after them.", "values": {"conductivity_W_per_m_K": null}, "structure": {"cell": {"a": 7.995}, "sites": [["Sr", "8c", 0.25, 0.25, 0.25], ["Mn", "2a", 0, 0, 0], ["Sn", "6b", 0, 0.5, 0.5], ["O", "12d", 0.25, 0, 0.5], ["O", "12e", 0.2412, 0, 0]], "relaxed_in": "r²SCAN+U (U = 1.7 eV on Mn)", "starting_structure": "a calculated one from the Alexandria database"}, "ground_state": {"method": "r²SCAN+U", "program": "our DFT code", "energy_above_hull_meV_per_atom": 48, "magnetic_order": "antiferromagnetic", "kind_of_order_is_decided_in_this_method": false}, "notes_on_the_results": {"notes": ["No conductivity was calculated, since the Boltzmann equation needs every phonon to be real.", "There are imaginary modes at 2 of the 5 wavevectors that were calculated. The lowest calculated mode is 147i cm⁻¹ at H. It has 100% of its kinetic energy on O. O moves furthest. So the crystal would distort at 0 K, unless zero-point motion prevents it. Heat can make such a structure stable, which harmonic phonons can't show.", "The remaining notes are on the crystal's structure and ground state.", "The magnetic order is undecided, since the lowest states are too close to rank with confidence.", "The gap depends on the order: in r²SCAN+U and on the same k-points, another state, with a net moment of 3.0 μB per formula unit, has a gap that is 0.13 eV narrower."]}, "run_times": {"this_property": ["Our DFT code, r²SCAN+U single point, 87 runs (spin-polarised): from 31 s (40 atoms, 64 k-points) to 1.8 min (80 atoms, 32 k-points) on 16 vCPUs (AMD EPYC), summing to 1.8 h.", "Our DFT code, PBEsol+U single point (40 atoms, 18 k-points, spin-polarised): 25 s on 4 vCPUs (AMD EPYC).", "Our DFT code, PBEsol+U single point (40 atoms, 96 k-points, spin-polarised): 19 s on 16 vCPUs (AMD EPYC).", "Our DFT code, PBEsol+U relaxation (40 atoms, 18 k-points, spin-polarised, 5 steps): 17 s on 16 vCPUs (AMD EPYC).", "Our DFT code, PBEsol+U single point with band energies, 2 runs (40 atoms, 96 k-points, spin-polarised): 49 s (bands at 46 k-points) and 56 s (bands at 52 k-points) on 16 vCPUs (AMD EPYC).", "Our DFT code, PBEsol+U DFPT permittivity and Born charges with their ground state (40 atoms, 32 k-points, further k-points of its own for the field's response, spin-polarised): 2.2 min on 16 vCPUs (AMD EPYC).", "phonopy, phonon spectrum and thermal properties from given force constants (20 atoms): 12 s on 4 vCPUs (Intel Xeon).", "phonopy, phonon density of states from given force constants (20 atoms): 4 s on 4 vCPUs (Intel Xeon).", "Together these used 30 vCPU-hours."]}}